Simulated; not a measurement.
{"material": "amorphous Al₄₂Si₃₆Hf₂₂ oxynitride with 21% N", "family": "amorphous high-κ oxides", "design": {"base": "Al", "second": "Si", "second_percent": 36, "third": "Hf", "third_percent": 22, "fourth": null, "fourth_percent": 0, "nitrogen": 21}, "nominal_atomic_percent": {"Al": 16.03, "Hf": 8.4, "N": 12.98, "O": 48.85, "Si": 13.74}, "method": "One cell of this glass, which learned potentials quenched from the melt and DFT then relaxed. One cell's values scatter about the glass's. Springs kept the hot anions from pairing. So fast a quench leaves more disorder than a real glass has, and the composition may really crystallise or unmix. VASP then calculated the cells in r²SCAN+rVV10 at one k-point, without spin. A cell counts as relaxed if no force is over 0.15 eV/Å. A learned potential proposes how the ions follow a strain or a field, and directions in which it slides are pinned. That can leave one cell's modulus a fifth too high. The moduli are Voigt's averages, an upper bound. Neighbours are counted within 1.32 times the cation's usual distance to its three nearest anions, and their means are over the cations. The mean bond length averages each kind of bond's median. The formation energy is from the elements' crystals and molecules, whose runs had their own cutoff and k-meshes, with no correction. The electrons' responses are plain r²SCAN's. The spectrum is of independent electrons on a finer mesh, with the empty bands raised by HSE06's shift. Tauc's line is fitted where α is 30,000 to 200,000 per cm, and no gap is given where it ends well below the cells' lowest transitions. The index is at 633 nm, from ε∞ in a finite field, with that spectrum's dispersion.", "check_against_measurements": {"summary": "Against measurements on dense films and bulk glasses of oxides and oxynitrides, this method's mean error, and its root-mean-square error in a change, were: density 1% low and 5% (45 cases); Young's modulus 18% low and 21% (29 cases); index 1% high and 3% (34 cases); dielectric constant κ 3% low and 37% (76 cases); Tauc gap 13% low and 23% (31 cases, and 1 with no value). Over amorphous materials of all sorts, they were 1% high and 2% for 50 bond lengths, and 1% high and 13% for 53 coordination numbers. No formation energy or thermal conductivity was compared.", "properties": {"density": {"bar": "met", "least_change_taken_as_resolved": "12%"}, "Young's modulus": {"bar": "missed, with an error in a change of 21% (23% among films), against a bar of 11% and 64% for predicting no change", "least_change_taken_as_resolved": "26%"}, "refractive index": {"bar": "missed, with an error in a change of 4.1% among films, against a bar of 3.5% and 19% for predicting no change", "least_change_taken_as_resolved": "7%"}, "dielectric constant κ": {"bar": "missed, with an error in a change of 37% (45% among films), against a bar of 15% and 90% for predicting no change", "least_change_taken_as_resolved": "57%"}, "Tauc gap": {"bar": "missed, with an error in a change of 23%, against a bar of 9% and 39% for predicting no change", "least_change_taken_as_resolved": "26%"}, "mean bond length": {"bar": "missed, with an error in a change of 2.7% among films, against a bar of 2% and 22% for predicting no change", "least_change_taken_as_resolved": "4%"}, "mean coordination number": {"bar": "missed, with an error in a change of 13% (15% among films), against a bar of 10% and 69% for predicting no change", "least_change_taken_as_resolved": "17%"}}}, "atoms_in_the_cell": {"Al": 15, "Hf": 9, "N": 13, "O": 49, "Si": 14}, "density_g_per_cm3": 4.791, "youngs_modulus_gpa": 125.508, "mean_coordination": 4.579, "mean_bond_length_angstrom": 1.862, "formation_energy_ev_per_atom": -2.782, "static_dielectric_constant": 11.203, "refractive_index": 1.855, "tauc_gap_ev": 4.809, "bulk_modulus_gpa": 97.956, "shear_modulus_gpa": 48.781, "electronic_dielectric_constant": 3.356, "hse06_gap_between_levels_at_gamma_ev": 4.572, "failures": [], "structure_from_the_learned_potential": {"cubic_cell_side_angstrom": 10.554, "positions_angstrom": {"Al": [[2.2, 2.582, 6.235], [8.848, 10.133, 1.72], [6.197, 7.001, 7.768], [4.302, 8.967, 9.198], [6.767, 7.883, 4.886], [8.779, 2.151, 3.756], [5.351, 5.782, 3.838], [0.78, 5.265, 10.28], [10.537, 10.421, 3.916], [3.874, 6.14, 9.894], [1.354, 7.257, 6.273], [5.604, 3.916, 8.392], [0.436, 7.933, 1.521], [3.053, 6.89, 2.354], [6.539, 9.654, 7.226]], "Hf": [[4.836, 0.148, 4.321], [9.025, 7.757, 9.289], [0.414, 4.882, 3.167], [3.302, 3.482, 3.247], [9.67, 1.042, 6.726], [5.481, 8.51, 1.905], [7.114, 10.125, 10.002], [7.777, 2.945, 0.21], [4.762, 1.036, 0.713]], "N": [[7.295, 4.065, 9.12], [1.317, 0.536, 2.831], [3.024, 0.973, 6.674], [4.129, 10.288, 2.332], [7.243, 8.624, 8.641], [9.321, 1.378, 2.146], [4.737, 2.077, 3.79], [5.161, 9.594, 0.075], [9.161, 9.995, 10.428], [5.494, 2.306, 7.501], [2.027, 8.375, 2.247], [3.666, 1.674, 9.493], [9.844, 8.965, 2.785]], "O": [[9.254, 2.12, 9.758], [0.388, 7.563, 7.897], [2.942, 9.933, 4.51], [6.65, 6.186, 4.838], [7.159, 9.735, 1.534], [4.172, 4.816, 4.874], [2.375, 5.344, 2.928], [5.243, 5.33, 7.31], [9.236, 4.586, 6.984], [3.124, 3.769, 7.092], [0.789, 3.21, 2.13], [9.239, 6.362, 3.159], [4.273, 4.362, 9.683], [4.931, 10.221, 8.022], [0.678, 10.551, 5.623], [0.381, 2.709, 6.581], [9.804, 5.398, 9.393], [1.698, 3.817, 10.064], [4.068, 6.85, 0.899], [0.045, 0.346, 8.332], [7.877, 6.379, 8.084], [2.093, 6.352, 9.535], [9.748, 3.536, 4.351], [2.023, 2.935, 4.555], [6.27, 2.302, 1.598], [8.45, 8.282, 5.063], [0.802, 1.13, 0.289], [2.281, 8.737, 6.651], [8.616, 7.15, 0.573], [0.367, 8.105, 10.3], [5.289, 4.403, 2.714], [4.42, 7.223, 3.375], [7.734, 0.442, 7.717], [9.168, 0.705, 4.719], [6.474, 1.441, 10.034], [2.781, 6.306, 6.606], [6.721, 6.806, 2.202], [0.609, 5.229, 5.304], [6.081, 9.159, 3.832], [2.588, 8.947, 9.248], [0.505, 6.042, 1.345], [6.28, 0.372, 5.844], [5.968, 8.19, 6.433], [8.164, 2.407, 6.379], [4.796, 7.265, 8.886], [8.257, 4.592, 1.441], [7.289, 2.946, 3.915], [3.464, 2.753, 1.22], [0.426, 7.671, 4.814]], "Si": [[6.852, 1.615, 6.816], [4.209, 1.215, 7.93], [9.572, 7.804, 4.044], [8.558, 4.925, 8.404], [2.226, 10.164, 6.025], [2.527, 9.891, 2.773], [3.136, 3.137, 10.185], [1.466, 7.854, 9.121], [5.978, 2.95, 3.065], [0.466, 1.615, 1.821], [10.213, 4.048, 5.854], [3.784, 5.097, 6.428], [10.128, 0.729, 9.836], [8.134, 6.17, 1.79]]}}, "structure_relaxed_by_dft": {"cubic_cell_side_angstrom": 10.532, "positions_angstrom": {"Al": [[2.201, 2.545, 6.229], [8.801, 10.161, 1.71], [6.195, 6.99, 7.765], [4.294, 8.945, 9.185], [6.722, 7.87, 4.862], [8.766, 2.192, 3.745], [5.299, 5.763, 3.854], [0.788, 5.256, 10.254], [10.526, 10.372, 3.937], [3.861, 6.124, 9.869], [1.316, 7.14, 6.22], [5.615, 3.89, 8.408], [0.37, 7.923, 1.486], [3.027, 6.894, 2.349], [6.526, 9.615, 7.186]], "Hf": [[4.789, 0.151, 4.327], [9.029, 7.714, 9.243], [0.407, 4.91, 3.154], [3.266, 3.469, 3.225], [9.662, 1.036, 6.711], [5.473, 8.501, 1.89], [7.112, 10.116, 9.933], [7.81, 2.902, 0.259], [4.78, 1.038, 0.747]], "N": [[7.292, 4.034, 9.149], [1.284, 0.545, 2.827], [3.042, 0.925, 6.643], [4.099, 10.262, 2.325], [7.237, 8.577, 8.596], [9.261, 1.47, 2.078], [4.723, 2.069, 3.771], [5.165, 9.581, 0.071], [9.149, 9.985, 10.409], [5.489, 2.3, 7.482], [1.968, 8.355, 2.227], [3.674, 1.654, 9.476], [9.784, 8.978, 2.775]], "O": [[9.265, 2.12, 9.684], [0.357, 7.513, 7.855], [2.901, 9.875, 4.489], [6.645, 6.17, 4.788], [7.117, 9.767, 1.53], [4.158, 4.784, 4.889], [2.369, 5.348, 2.949], [5.249, 5.301, 7.311], [9.221, 4.572, 6.988], [3.119, 3.721, 7.105], [0.823, 3.227, 2.138], [9.222, 6.371, 3.152], [4.269, 4.347, 9.675], [4.95, 10.191, 8.018], [0.67, 10.513, 5.633], [0.393, 2.705, 6.581], [9.787, 5.392, 9.386], [1.699, 3.805, 10.041], [4.046, 6.84, 0.896], [0.078, 0.318, 8.298], [7.857, 6.343, 8.081], [2.088, 6.34, 9.5], [9.754, 3.563, 4.354], [2.015, 2.92, 4.559], [6.282, 2.315, 1.617], [8.408, 8.28, 5.063], [0.815, 1.139, 0.285], [2.244, 8.65, 6.627], [8.669, 7.161, 0.594], [0.372, 8.091, 10.241], [5.249, 4.405, 2.71], [4.399, 7.213, 3.373], [7.719, 0.428, 7.715], [9.172, 0.737, 4.679], [6.483, 1.457, 10.029], [2.773, 6.256, 6.631], [6.711, 6.818, 2.157], [0.615, 5.281, 5.345], [6.046, 9.158, 3.827], [2.582, 8.943, 9.2], [0.51, 6.026, 1.337], [6.267, 0.369, 5.828], [5.927, 8.154, 6.41], [8.168, 2.394, 6.365], [4.789, 7.249, 8.871], [8.284, 4.587, 1.458], [7.274, 2.981, 3.933], [3.452, 2.736, 1.215], [0.412, 7.691, 4.783]], "Si": [[6.845, 1.611, 6.801], [4.216, 1.202, 7.912], [9.528, 7.818, 4.029], [8.538, 4.892, 8.413], [2.216, 10.086, 6.018], [2.492, 9.864, 2.746], [3.135, 3.114, 10.154], [1.466, 7.841, 9.056], [5.963, 2.966, 3.076], [0.455, 1.637, 1.813], [10.214, 4.059, 5.865], [3.787, 5.055, 6.451], [10.13, 0.724, 9.799], [8.13, 6.171, 1.783]]}}, "run_times": ["melt and quench on the learned potential PET-MAD-S 1.6 (with VASP's single points, to correct its pressure), 6 runs (97 to 102 atoms): 4,806 to 5,328 s each on 4 vCPUs (AMD EPYC).", "r²SCAN+rVV10 relaxation in VASP, 6 runs (97 to 102 atoms): 214 to 537 s each on 16 vCPUs (AMD EPYC, Intel Xeon).", "r²SCAN response to a field in VASP, 4 runs (100 to 102 atoms): 804 to 1,697 s each on 16 vCPUs (AMD EPYC, Intel Xeon).", "r²SCAN+rVV10 force constants in VASP, 4 runs (100 to 102 atoms): 404 to 548 s each on 16 vCPUs (AMD EPYC, Intel Xeon).", "r²SCAN+rVV10 elastic constants in VASP, 6 runs (97 to 102 atoms): 820 to 1,066 s each on 16 vCPUs (AMD EPYC, Intel Xeon).", "HSE06 levels in VASP, 4 runs (100 to 102 atoms): 183 to 215 s each on 16 vCPUs (AMD EPYC).", "r²SCAN optical spectrum in VASP, 4 runs (100 to 102 atoms): 332 to 666 s each on 16 vCPUs (AMD EPYC, Intel Xeon)."]}